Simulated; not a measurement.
{"formula": "CsRb2PbBr5", "space_group": "Immm", "property": "effective masses", "method": {"name": "r²SCAN+rVV10 without spin–orbit coupling or phonons, as the bare bands' conductivity masses, averaged over each edge's carriers at 300 K", "program": "The DFT code and BoltzTraP2 26.3.1", "known_error": "Without spin–orbit coupling, masses in compounds of Tl, Pb, Bi, Po or At can be far off, and in our tests on two lead chalcogenides were about four times the measured ones or more."}, "notes": ["A carrier's mass is the harmonic mean over directions.", "The distance to the next band is the least at one k-point, among the states within 0.1 eV of the edge.", "Spin–orbit coupling on its heavy atoms can change the masses markedly.", "Values are capped at 50 mₑ. A heavier mass is only rough, and the interpolation's noise can make it far too light.", "Coordinates of k are in the reciprocal axes of the conventional cell.", "The remaining notes are on the crystal's structure and ground state.", "Without spin–orbit coupling, the gap in r²SCAN+rVV10 of a halide of Tl or Pb is typically about 10% too narrow.", "With spin–orbit coupling a gap in r²SCAN+rVV10 is usually too narrow, so it needn't be nearer the real one than the gap without."], "structure": {"cell": {"a": 5.715, "b": 8.024, "c": 16.556}, "sites": [["Cs", "2a", 0, 0, 0], ["Rb", "4j", 0.5, 0, 0.2968], ["Pb", "2c", 0.5, 0.5, 0], ["Br", "2d", 0.5, 0, 0.5], ["Br", "8l", 0, 0.254, 0.3671]], "relaxed_in": "r²SCAN+rVV10", "starting_structure": "a calculated one from the Alexandria database"}, "values": {"electron_mass_mₑ": 0.29, "electron_masses_by_direction_mₑ": {"along a": 0.099, "along b": 3.7, "along c": "over 50"}, "electron_density_of_states_mass_mₑ": 2.0, "effective_density_of_conduction_states_at_300_K_per_cm3": 6.8e+19, "conduction_bottom_at": "zone-boundary point k = (0.5, 0, 0.5)", "distance_to_the_next_conduction_band_eV": 0.73, "hole_mass_mₑ": 0.57, "hole_masses_by_direction_mₑ": {"along a": 0.21, "along b": 1.9, "along c": "over 50"}, "hole_density_of_states_mass_mₑ": 2.1, "effective_density_of_valence_states_at_300_K_per_cm3": 7.7e+19, "valence_top_at": "zone-boundary point k = (0.5, 0.5, 0)", "distance_to_the_next_valence_band_eV": 1.04}, "ground_state": {"method": "r²SCAN+rVV10", "program": "dft", "energy_above_hull_meV_per_atom": 55, "magnetic_order": "none"}, "notes_on_the_results": {"notes": ["Electrons, whose edge lies at the zone-boundary point k = (0.5, 0, 0.5): 0.099 mₑ along a, 3.67 along b and 910 along c, with a harmonic mean of 0.29. Their density-of-states mass, with all bands and valleys, is 1.95 mₑ. At the edge's own wavevector, the next band lies 0.87 eV higher. Among the states within 0.1 eV of the edge, that vertical distance falls to about 0.73 eV.", "Holes, whose edge lies at the zone-boundary point k = (0.5, 0.5, 0): 0.21 mₑ along a, 1.87 along b and 820 along c, with a harmonic mean of 0.57. Their density-of-states mass, with all bands and valleys, is 2.10 mₑ. At the edge's own wavevector, the next band lies 1.38 eV lower. Among the states within 0.1 eV of the edge, that vertical distance falls to about 1.04 eV."]}, "run_times": {"this_property": ["r²SCAN+rVV10 single point with band energies, 2 runs (9 atoms, 24 k-points): 8 s (bands at 1 k-point) and 19 s (bands at 30 k-points) on 4 vCPUs (Intel Xeon).", "r²SCAN+rVV10 single point with band energies, 5 runs (9 atoms, 24 k-points): from 11 s (bands at 89 k-points) to 24 s (bands at 320 k-points) on 16 vCPUs (Intel Xeon), summing to 76 s.", "BoltzTraP2, band interpolation and Boltzmann transport (9 atoms, 2 bands, 588 irreducible k-points): 14 s on 4 vCPUs (Intel Xeon).", "Together these used 23 vCPU-minutes."]}}